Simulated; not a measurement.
{"formula": "SrZr4N6", "space_group": "Cmcm", "property": "relaxed structure and formation energy", "method": {"name": "r²SCAN", "program": "dft", "known_error": "On compounds other than oxides and halides in our tests, it missed measured formation enthalpies by 0.06 eV per atom and volumes by 1.6% on average. Its competing phases and elements may have used one too. Put on one zero, their energies agreed within 0.13 meV per atom in nine of ten, but about one magnetic run in fifty ended in another state."}, "notes": ["A learned potential took the relaxation's first steps, and DFT finished it. No distortion of lower symmetry was looked for, except any that an order of spins or orbitals brings, so the crystal may be unstable against one.", "The hull is built from a list of measured and predicted phases of these elements, in the same method. Most of those were relaxed by a learned potential and then loosely by DFT, which in a few left the potential's cell as it was.", "In our tests the cohesive energies of 22 transition metals missed by 0.4 eV per atom on average, and a compound carries its elements' errors in proportion.", "A label such as Zr1 counts that element's sites, in the structure's order.", "The formation energy is relative to fcc Sr (ferromagnetic in r²SCAN, unlike the real metal; the moments lower that metal by about 8 meV per Sr atom), ω-Zr (lower in r²SCAN than its usual form) and N₂ molecules.", "Our list of phases has no other structure of this formula, so none was compared."], "values": {"formation_energy_eV_per_atom": -1.759, "energy_above_hull_meV_per_atom": 0, "cohesive_energy_eV_per_atom": 6.6, "band_gap_eV": 0.92, "gap_is_direct": true, "least_direct_gap_eV": 0.92, "density_g_per_cm3": 6.03, "volume_Å3_per_atom": 13.43, "magnetic_order": "none", "dimensions_of_bonding": 3, "is_polar": false, "nearest_neighbours_Å": {"Zr–N": 2.02, "Sr–N": 2.49}, "neighbours": {"Sr": "8 N (2 at 2.49, 4 at 2.71 and 2 at 3.12 Å) [1 more N at 3.51 Å]", "Zr1": "6 N at 2.02 to 2.58 Å, 8 Zr at 3.25 to 3.75 Å and 3 Sr (1 at 3.33 and 2 at 3.63 Å) [ZrN₆ octahedron, uneven bonds, angles 79 to 99°]", "Zr2": "6 N at 2.07 to 2.41 Å and 10 Zr at 3.25 to 3.55 Å [ZrN₆ octahedron, uneven bonds, angles 85 to 99°]", "N1": "6 Zr (4 at 2.30 and 2 at 2.58 Å)", "N2": "2 Zr at 2.02 Å (136° apart) and 2 Sr at 2.49 Å", "N3": "5 Zr (2 at 2.23, 2 at 2.39 and 1 at 2.41 Å) and 1 Sr at 3.12 Å", "N4": "3 Zr (1 at 2.07 and 2 at 2.14 Å) and 2 Sr at 2.71 Å"}, "shortest_distances_of_other_pairs_Å": {"Sr–Sr": 3.25}, "lowest_mixture_of_other_formulas": [{"formula": "Zr3N4", "space_group": "Pnma", "share_of_atoms": 0.636, "formation_energy_eV_per_atom": -1.806, "structure_is_from": "the Materials Project"}, {"formula": "SrZrN2", "space_group": "P4/nmm", "share_of_atoms": 0.364, "formation_energy_eV_per_atom": -1.563, "structure_is_from": "the Materials Project"}], "energy_above_that_mixture_meV_per_atom": -41}, "structure": {"cell": {"a": 3.245, "b": 10.804, "c": 16.854}, "sites": [["Sr", "4c", 0, 0.1529, 0.25], ["Zr", "8f", 0, 0.1016, 0.6388], ["Zr", "8f", 0, 0.3683, 0.5473], ["N", "4a", 0, 0, 0], ["N", "4c", 0, 0.8281, 0.25], ["N", "8f", 0, 0.2645, 0.0793], ["N", "8f", 0, 0.4739, 0.6499]], "relaxed_in": "r²SCAN", "before_relaxation": {"source": "a calculated one from the Alexandria database", "space_group": "Cmcm", "cell": {"a": 3.266, "b": 10.874, "c": 16.991}, "sites": [["Sr", "4c", 0, 0.1529, 0.25], ["Zr", "8f", 0, 0.1022, 0.6384], ["Zr", "8f", 0, 0.3684, 0.5473], ["N", "4a", 0, 0, 0], ["N", "4c", 0, 0.8272, 0.25], ["N", "8f", 0, 0.2642, 0.0797], ["N", "8f", 0, 0.4739, 0.6505]]}}, "notes_on_the_results": {"notes": ["Through its 8 N, Sr shares faces with 2 Sr, edges with 10 Zr, and corners with 6 Zr. Through its 6 N, Zr1 shares edges with 3 Sr and 7 Zr, and corners with 2 Sr and 4 Zr (Zr–N–Zr 136 to 180°). Through its 6 N, Zr2 shares edges with 2 Sr and 10 Zr, and corners with 1 Sr and 4 Zr (Zr–N–Zr 169 to 180°).", "The relaxed crystal is itself among the listed phases, one from Alexandria.", "No moments survive from a start with parallel spins.", "The band gap is direct, at the zone-boundary point k = (0, 1, 0). Here k is in the reciprocal axes of the conventional cell.", "At its size, the gap in r²SCAN is typically 20 to 40% too narrow, by our tests, and can be under half the real one."]}, "run_times": {"relaxation_and_ground_state": ["The learned potential PET-MAD, first guess at the structure, which DFT may not use (22 atoms): 14 s on 4 vCPUs (AMD EPYC).", "r²SCAN single point (22 atoms, 40 k-points, spin-polarised): 29 s on 4 vCPUs (AMD EPYC).", "r²SCAN single point (22 atoms, 160 k-points): 10 s on 16 vCPUs (AMD EPYC).", "r²SCAN relaxation (22 atoms, 96 k-points, 7 steps): 17 s on 16 vCPUs (AMD EPYC).", "r²SCAN single point with band energies (22 atoms, 80 k-points, bands at 112 k-points): 16 s on 16 vCPUs (AMD EPYC).", "r²SCAN single point with band energies (22 atoms, 80 k-points, bands at 4 k-points): 17 s on 4 vCPUs (AMD EPYC).", "Together these used 15 vCPU-minutes."]}}